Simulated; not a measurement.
{"series": "About 7.5 foreign atoms per nm² between two crystals of Mo-terminated Mo3Al(001)", "what_changes": "their element", "about": "These values are gathered from the members' own records, and the series may have further members that aren't given here. A pair of members is compared in the methods that have both. The methods disagree on it if two put it in opposite orders, each by more than any stated margin, and it's otherwise too close to tell if one is within that margin. Signs are counted likewise. A percentage is null where the mean size is within the margin. Agreement between methods doesn't show that they're right.", "quantities": [{"quantity": "the specific resistance at 300 K, in fΩ m²", "methods_and_checks": ["Landauer transmission at zero bias between perfect leads, by plane-wave DFT, with every method on one structure. The value is 1/G − (1/G₁ + 1/G₂)/2, where G₁ and G₂ are the ballistic conductances of the two leads alone. A join with foreign atoms is in the lowest form that was found with the conductors' faces free to rearrange, and not as a process would leave it. Leads of one conductor are aligned or twinned, so their clean join has no ordinary grain boundary and little or no resistance, whereas two conductors' has its own. Its values can differ twofold between nearly tied forms, or between repeats. This method missed its lab check. On sharp joins of 27 pairs of elemental metals, the main method differed from the resistances measured in cold, mostly sputtered multilayers by a factor of 1.8 on average, with 16 too high, and several off by over threefold. A magnet counted by a quarter of the sum of its two spins' resistances. Without the 4 pairs that mix most in those samples the mean factor was 1.6. Where two pairs' measurements differ by over 75%, it ordered them rightly 83% of the time. Through a layer of h-BN it was many orders of magnitude under the one measurement, whose transferred sheet may not have been in clean contact. We found no usable measurement for a conducting liner, a residue or a compound's join."], "members": [{"member": "Cl", "note": "It has 8.2 per nm². From the bottom up, the repeat's layers of atoms around the Cl are 3 Mo / 6 Mo + 3 Al / 3 Mo / 4 Mo + 2 Al + 2 Cl / 2 Cl + 1 Mo / 4 Mo + 2 Al + 2 Cl / 2 Mo + 1 Al / 7 Mo + 2 Al / 3 Mo, with 1.2, 1.2, 1.2, 1.2, 1.5, 1.1, 1.3 and 1.2 Å between their mean heights. The plane there that the fewest bonds between the leads' atoms cross has 44% as many as in the lower crystal, counting a bond as fading from 2.85 to 3.18 Å. Other forms, in r²SCAN: 3.44 (0.06 J/m² higher) and 3.66 (0.09 J/m² higher).", "r²SCAN": 3.42, "PBEsol": 3.35, "LAK": 3.46}, {"member": "F", "note": "It has 8.2 per nm². From the bottom up, the repeat's layers of atoms around the F are 3 Mo / 6 Mo + 3 Al / 3 Mo / 5 Mo + 3 F + 1 Al (over 1.1 Å) / 4 Mo + 3 Al + 3 F (over 1.1 Å) / 3 Mo / 6 Mo + 3 Al / 3 Mo, with 1.2, 1.3, 1.2, 1.9, 1.3, 1.3 and 1.2 Å between their mean heights. The plane there that the fewest bonds between the leads' atoms cross has 43% as many as in the lower crystal, counting a bond as fading from 2.85 to 3.18 Å. Other forms, in r²SCAN: 2.96 (0.00 J/m² higher) and 3.07 (0.00 J/m² higher).", "r²SCAN": 3.18, "PBEsol": 3.15, "LAK": 3.16}, {"member": "O", "note": "It has 8.2 per nm². From the bottom up, the repeat's layers of atoms around the O are 3 Mo / 6 Mo + 3 Al / 3 Mo / 6 Mo + 3 Al + 1 O (over 0.7 Å) / 4 O + 2 Al + 1 Mo (over 0.8 Å) / 8 Mo + 1 Al + 1 O (over 0.7 Å) / 3 Mo / 6 Mo + 3 Al / 3 Mo, with 1.3, 1.3, 1.3, 1.5, 1.4, 1.3, 1.2 and 1.2 Å between their mean heights. The plane there that the fewest bonds between the leads' atoms cross has 48% as many as in the lower crystal, counting a bond as fading from 2.85 to 3.18 Å. Other forms, in r²SCAN: 2.87 (0.01 J/m² higher) and 2.61 (0.01 J/m² higher).", "r²SCAN": 2.91, "PBEsol": 2.88, "LAK": 2.88}], "agreement": {"margin": 0.02, "all methods": {"on_each_member's_sign": {"agree": 3, "disagree": 0}, "on_each_pair's_order": {"agree": 3, "disagree": 0}}, "PBEsol against r²SCAN": {"on_each_member's_sign": {"agree": 3, "disagree": 0}, "on_each_pair's_order": {"agree": 3, "disagree": 0}, "mean_difference": -0.0433, "mean_absolute_difference_as_percent_of_the_mean_size": 1.4, "mean_absolute_difference_in_changes_between_members_as_percent_of_their_mean_size": 7.8}, "LAK against r²SCAN": {"on_each_member's_sign": {"agree": 3, "disagree": 0}, "on_each_pair's_order": {"agree": 3, "disagree": 0}, "mean_difference": -0.00333, "mean_absolute_difference_as_percent_of_the_mean_size": 0.9, "mean_absolute_difference_in_changes_between_members_as_percent_of_their_mean_size": 13.7}}}, {"quantity": "the least work of separation that was found, with the foreign atoms free to take either face, in J/m²", "methods_and_checks": ["Plane-wave DFT, at 0 K, with the other methods as single points. A join with foreign atoms is in the lowest form that was found with the conductors' faces free to rearrange, and not as a process would leave it. Leads of one conductor are aligned or twinned, so their clean join has no ordinary grain boundary and little or no resistance, whereas two conductors' has its own. Its values can differ twofold between nearly tied forms, or between repeats. The work of separation is the least that was found for a cut at the join, with the foreign atoms free to take any place on either face, so a fast crack may need more. The leads' atoms only relax after each such move, though that can rebuild a face. None comes from or goes to the bulk on parting, so the faces keep any vacancies of the join. Works of adhesion missed our lab check, on 12 similar pairs, nearly all with Cu. Clean cells at 0 K differed from the measurements, most of which were made hot, by 99% of their size on average (10 too high)."], "members": [{"member": "Cl", "note": "It has 8.2 per nm². From the bottom up, the repeat's layers of atoms around the Cl are 3 Mo / 6 Mo + 3 Al / 3 Mo / 4 Mo + 2 Al + 2 Cl / 2 Cl + 1 Mo / 4 Mo + 2 Al + 2 Cl / 2 Mo + 1 Al / 7 Mo + 2 Al / 3 Mo, with 1.2, 1.2, 1.2, 1.2, 1.5, 1.1, 1.3 and 1.2 Å between their mean heights. The plane there that the fewest bonds between the leads' atoms cross has 44% as many as in the lower crystal, counting a bond as fading from 2.85 to 3.18 Å.", "r²SCAN": 1.58, "PBEsol": 1.87, "RPBE": 1.03}, {"member": "F", "note": "It has 8.2 per nm². From the bottom up, the repeat's layers of atoms around the F are 3 Mo / 6 Mo + 3 Al / 3 Mo / 5 Mo + 3 F + 1 Al (over 1.1 Å) / 4 Mo + 3 Al + 3 F (over 1.1 Å) / 3 Mo / 6 Mo + 3 Al / 3 Mo, with 1.2, 1.3, 1.2, 1.9, 1.3, 1.3 and 1.2 Å between their mean heights. The plane there that the fewest bonds between the leads' atoms cross has 43% as many as in the lower crystal, counting a bond as fading from 2.85 to 3.18 Å.", "r²SCAN": 2.13, "PBEsol": 2.22, "RPBE": 1.49}, {"member": "O", "note": "It has 8.2 per nm². From the bottom up, the repeat's layers of atoms around the O are 3 Mo / 6 Mo + 3 Al / 3 Mo / 6 Mo + 3 Al + 1 O (over 0.7 Å) / 4 O + 2 Al + 1 Mo (over 0.8 Å) / 8 Mo + 1 Al + 1 O (over 0.7 Å) / 3 Mo / 6 Mo + 3 Al / 3 Mo, with 1.3, 1.3, 1.3, 1.5, 1.4, 1.3, 1.2 and 1.2 Å between their mean heights. The plane there that the fewest bonds between the leads' atoms cross has 48% as many as in the lower crystal, counting a bond as fading from 2.85 to 3.18 Å.", "r²SCAN": 2.9, "PBEsol": 2.92, "RPBE": 2.04}], "agreement": {"margin": 0.05, "all methods": {"on_each_member's_sign": {"agree": 3, "disagree": 0}, "on_each_pair's_order": {"agree": 3, "disagree": 0}}, "PBEsol against r²SCAN": {"on_each_member's_sign": {"agree": 3, "disagree": 0}, "on_each_pair's_order": {"agree": 3, "disagree": 0}, "mean_difference": 0.133, "mean_absolute_difference_as_percent_of_the_mean_size": 6.1, "mean_absolute_difference_in_changes_between_members_as_percent_of_their_mean_size": 20.5}, "RPBE against r²SCAN": {"on_each_member's_sign": {"agree": 3, "disagree": 0}, "on_each_pair's_order": {"agree": 3, "disagree": 0}, "mean_difference": -0.683, "mean_absolute_difference_as_percent_of_the_mean_size": 31.0, "mean_absolute_difference_in_changes_between_members_as_percent_of_their_mean_size": 23.5}}}]}